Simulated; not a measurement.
{"formula": "Ca3TaN3", "space_group": "Cmcm", "property": "core-level shift in X-ray photoemission", "of": {"line": "Ca 2p", "reference": "calcium, in space group 225"}, "method": {"name": "r²SCAN without spin–orbit coupling, with a core electron taken out of one atom in a supercell of 28 atoms, and the valence electrons relaxed (ΔSCF). Our own script subtracts the reference crystal's result", "program": "VASP 6.6.1, with our DFT code and pydefect 0.10.1 for a charged supercell's images", "known_error": "In our tests on 31 lines of mostly covalent crystals with a gap and no oxygen or halogen, it missed the measured shifts by 0.3 eV on average, usually too high, and by about 0.9 in diamond, AlN and ZnS, while in ionic oxides most shifts were about 1 eV too high."}, "notes": ["The hole leaves the supercell charged. The screening part includes a correction of +0.34 eV for its periodic images, with the electrons' permittivity of 5.5 to 15.0 that our DFT code gives in r²SCAN.", "Counted from the valence band's top, as the known error's measurements of such crystals are too, a shift tells as much of that top as of the atom's charge. Counted from the Fermi level, as most spectra are, the line would lie higher by up to that top's real distance from the conduction band. The top is r²SCAN's, whose error differs between kinds of state, so a small shift between two crystals with unlike tops may be the functional's.", "The sites of Ca are numbered as the structure lists them, and a value without a site is the mean over its atoms.", "A positive shift is a higher binding energy than the reference's. The initial-state part is from the level's depth in the ground state, and the screening part is positive where the hole is screened less well than in the reference. Satellites, vibrations and surfaces are left out.", "The level's depth is from the crystal's own cell, and the screening part from two runs of the supercell with the same settings, with the hole and without. There the hole's atom is a species of its own, and the others may have softer PAW files.", "The reference was calculated at its measured structure."], "values": {"binding_energy_from_the_valence_band_top_eV": 345.24, "binding_energy_shift_eV": -0.96, "initial_state_part_eV": -2.44, "screening_part_eV": 1.47, "binding_energy_from_the_valence_band_top_by_site_eV": {"Ca1": 345.45, "Ca2": 345.13}, "binding_energy_shift_by_site_eV": {"Ca1": -0.75, "Ca2": -1.07}, "initial_state_part_by_site_eV": {"Ca1": -2.23, "Ca2": -2.54}, "screening_part_by_site_eV": {"Ca1": 1.48, "Ca2": 1.47}, "counted_from": "the valence band's top", "reference_counted_from": "the Fermi level"}, "structure": {"cell": {"a": 8.738, "b": 10.627, "c": 5.146}, "sites": [["Ca", "4c", 0, 0.107, 0.25], ["Ca", "8g", 0.2194, 0.3889, 0.25], ["Ta", "4c", 0, 0.6918, 0.25], ["N", "4c", 0, 0.874, 0.25], ["N", "8g", 0.2032, 0.6174, 0.25]], "relaxed_in": "r²SCAN", "starting_structure": "a calculated one, made by putting other elements into a structure from the Materials Project or the Crystallography Open Database and relaxing it with the learned potential PET-OMat"}, "ground_state": {"method": "r²SCAN", "program": "our DFT code", "energy_above_hull_meV_per_atom": 17, "magnetic_order": "none"}, "notes_on_the_results": {"notes": ["The remaining notes are on the crystal's structure and ground state.", "At its size, the gap in r²SCAN is typically 20 to 40% too narrow, by our tests, and can be under half the real one."]}, "run_times": {"this_property": ["Our DFT code, r²SCAN DFPT permittivity and Born charges with their ground state (14 atoms, 128 k-points, 250-point k-mesh for the density and further k-points of its own for the field's response): 3.2 min on 16 vCPUs (Intel Xeon).", "pydefect, image-charge correction: 1 s on 4 vCPUs (AMD EPYC).", "Its runs, timed or not, include those on its reference."]}}